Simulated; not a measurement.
{"material": "amorphous Ge₆₉Bi₂₄Al₇ oxide", "family": "optical oxide films and glasses", "design": {"base": "Ge", "second": "Al", "second_percent": 7, "third": "Bi", "third_percent": 24, "fourth": null, "fourth_percent": 0}, "nominal_atomic_percent": {"Al": 2.46, "Bi": 8.44, "Ge": 24.25, "O": 64.85}, "method": "One cell of this glass, which learned potentials quenched from the melt and DFT then relaxed. One cell's values scatter about the glass's. Springs kept the hot anions from pairing. So fast a quench leaves more disorder than a real glass has, and the composition may really crystallise or unmix. VASP then calculated the cells in r²SCAN+rVV10 at one k-point, without spin. A cell counts as relaxed if no force is over 0.15 eV/Å. A learned potential proposes how the ions follow a strain or a field, and directions in which it slides are pinned. That can leave one cell's modulus a fifth too high. The moduli are Voigt's averages, an upper bound. Neighbours are counted within 1.32 times the cation's usual distance to its three nearest anions, and their means are over the cations. The mean bond length averages each kind of bond's median. The formation energy is from the elements' crystals and molecules, whose runs had their own cutoff and k-meshes, with no correction. The electrons' responses are plain r²SCAN's. The spectrum is of independent electrons on a finer mesh, with the empty bands raised by HSE06's shift. Tauc's line is fitted where α is 30,000 to 200,000 per cm, and no gap is given where it ends well below the cells' lowest transitions. The index is at 633 nm, from ε∞ in a finite field, with that spectrum's dispersion.", "check_against_measurements": {"summary": "Against measurements on dense films and bulk glasses of oxides and oxynitrides, this method's mean error, and its root-mean-square error in a change, were: density 1% low and 5% (45 cases); Young's modulus 18% low and 21% (29 cases); index 1% high and 3% (34 cases); dielectric constant κ 3% low and 37% (76 cases); Tauc gap 13% low and 23% (31 cases, and 1 with no value). Over amorphous materials of all sorts, they were 1% high and 2% for 50 bond lengths, and 1% high and 13% for 53 coordination numbers. No formation energy or thermal conductivity was compared.", "properties": {"density": {"bar": "met", "least_change_taken_as_resolved": "12%"}, "Young's modulus": {"bar": "missed, with an error in a change of 21% (23% among films), against a bar of 11% and 64% for predicting no change", "least_change_taken_as_resolved": "26%"}, "refractive index": {"bar": "missed, with an error in a change of 4.1% among films, against a bar of 3.5% and 19% for predicting no change", "least_change_taken_as_resolved": "7%"}, "dielectric constant κ": {"bar": "missed, with an error in a change of 37% (45% among films), against a bar of 15% and 90% for predicting no change", "least_change_taken_as_resolved": "57%"}, "Tauc gap": {"bar": "missed, with an error in a change of 23%, against a bar of 9% and 39% for predicting no change", "least_change_taken_as_resolved": "26%"}, "mean bond length": {"bar": "missed, with an error in a change of 2.7% among films, against a bar of 2% and 22% for predicting no change", "least_change_taken_as_resolved": "4%"}, "mean coordination number": {"bar": "missed, with an error in a change of 13% (15% among films), against a bar of 10% and 69% for predicting no change", "least_change_taken_as_resolved": "17%"}}}, "atoms_in_the_cell": {"Al": 2, "Bi": 8, "Ge": 25, "O": 65}, "density_g_per_cm3": 5.118, "youngs_modulus_gpa": 54.009, "mean_coordination": 4.371, "mean_bond_length_angstrom": 1.896, "formation_energy_ev_per_atom": -1.742, "bulk_modulus_gpa": 36.038, "shear_modulus_gpa": 21.6, "failures": [], "structure_from_the_learned_potential": {"cubic_cell_side_angstrom": 11.592, "positions_angstrom": {"Al": [[11.21, 6.977, 4.732], [6.446, 5.016, 5.249]], "Bi": [[8.383, 3.338, 7.415], [10.641, 8.764, 1.956], [8.708, 5.756, 2.95], [6.225, 1.217, 5.876], [8.587, 0.2, 0.915], [10.326, 8.994, 8.181], [2.144, 1.87, 0.101], [2.645, 7.911, 4.022]], "Ge": [[9.472, 0.248, 6.108], [7.588, 10.159, 3.892], [8.567, 7.64, 5.655], [0.839, 4.969, 9.787], [0.06, 4.286, 2.85], [6.965, 8.071, 8.712], [2.792, 1.002, 6.135], [10.465, 3.518, 0.078], [1.982, 11.584, 3.202], [1.51, 6.95, 7.278], [4.578, 5.97, 7.684], [3.03, 3.154, 8.391], [5.696, 2.085, 9.488], [1.431, 6.414, 0.974], [3.127, 9.393, 10.201], [0.331, 10.715, 10.697], [5.413, 4.641, 2.057], [4.421, 7.432, 0.688], [7.467, 3.887, 11.389], [7.742, 6.926, 11.377], [2.275, 9.849, 7.137], [5.931, 10.571, 10.488], [5.544, 1.641, 2.4], [4.698, 10.295, 2.41], [10.953, 1.262, 3.57]], "O": [[3.948, 1.969, 9.32], [1.434, 0.444, 10.405], [7.233, 3.468, 5.697], [3.989, 4.592, 8.585], [5.902, 10.627, 3.662], [10.873, 10.689, 9.305], [10.868, 5.304, 4.04], [0.428, 2.69, 3.402], [4.968, 8.673, 1.89], [6.442, 2.777, 8.07], [2.561, 2.638, 6.795], [0.966, 8.649, 7.563], [4.37, 0.496, 6.601], [10.814, 4.592, 10.323], [0.572, 5.973, 8.378], [6.91, 10.336, 0.274], [8.077, 11.465, 5.012], [9.591, 7.507, 3.861], [3.202, 7.053, 7.659], [3.015, 10.097, 3.109], [7.064, 4.538, 1.361], [2.634, 7.583, 1.461], [10.257, 7.437, 6.211], [0.298, 11.327, 3.656], [4.218, 10.557, 10.965], [1.45, 9.314, 10.673], [1.566, 3.43, 9.324], [1.224, 6.581, 5.612], [7.079, 1.541, 1.651], [6.003, 3.186, 10.807], [1.791, 0.495, 1.588], [4.523, 0.324, 1.77], [10.298, 4.381, 1.641], [6.028, 5.193, 3.576], [8.038, 8.265, 7.334], [5.96, 6.655, 8.504], [4.323, 5.755, 1.328], [8.588, 10.226, 2.49], [8.698, 1.271, 7.308], [3.79, 7.84, 10.661], [1.844, 5.617, 11.04], [7.881, 6.036, 5.429], [3.317, 9.814, 8.512], [8.203, 7.915, 9.982], [2.915, 9.218, 5.676], [9.68, 1.345, 2.465], [0.586, 8.088, 3.65], [0.104, 2.392, 0.366], [10.087, 10.3, 6.542], [11.443, 7.086, 0.882], [6.103, 9.537, 9.051], [6.387, 0.542, 9.788], [10.461, 1.41, 5.269], [8.876, 2.825, 11.31], [1.638, 11.461, 6.855], [5.475, 1.934, 4.102], [7.434, 8.699, 4.799], [8.678, 7.169, 1.247], [6.065, 7.178, 11.566], [5.029, 5.486, 6.11], [4.659, 3.083, 1.851], [2.651, 1.085, 4.391], [1.468, 5.061, 2.172], [8.024, 5.337, 10.597], [10.915, 10.458, 0.511]]}}, "structure_relaxed_by_dft": {"cubic_cell_side_angstrom": 11.413, "positions_angstrom": {"Al": [[11.139, 6.803, 4.613], [6.33, 4.727, 5.307]], "Bi": [[8.344, 3.188, 7.437], [10.76, 8.643, 2.009], [8.548, 5.768, 3.022], [6.279, 1.092, 5.792], [8.68, 0.189, 0.941], [10.345, 8.744, 8.124], [1.996, 2.184, 0.02], [2.879, 7.885, 3.727]], "Ge": [[9.489, 0.091, 6.082], [7.657, 9.811, 3.826], [8.32, 7.414, 5.938], [0.765, 4.934, 9.546], [11.378, 4.161, 2.69], [6.869, 7.852, 8.862], [2.791, 1.108, 5.855], [9.982, 3.83, 11.383], [2.184, 0.013, 2.891], [1.651, 6.895, 7.057], [4.529, 5.761, 7.666], [2.878, 3.134, 8.182], [5.521, 2.079, 9.382], [1.359, 6.261, 0.921], [2.899, 9.311, 9.969], [0.168, 10.879, 10.392], [5.124, 4.668, 2.235], [4.3, 7.274, 0.531], [7.193, 3.324, 0.287], [7.599, 6.493, 11.329], [2.368, 9.822, 6.847], [5.623, 10.459, 10.504], [5.345, 1.76, 2.373], [4.986, 10.09, 2.034], [10.907, 1.14, 3.52]], "O": [[3.784, 1.93, 9.121], [1.145, 0.852, 10.057], [7.321, 3.244, 5.614], [3.632, 4.643, 8.68], [6.014, 10.354, 3.476], [10.463, 10.633, 9.068], [10.679, 5.122, 4.016], [0.45, 2.607, 3.3], [4.901, 8.313, 1.869], [6.355, 2.55, 7.923], [2.517, 2.733, 6.526], [1.086, 8.597, 7.292], [4.316, 0.569, 6.458], [10.484, 4.667, 9.906], [0.67, 6.145, 8.295], [6.292, 10.223, 0.69], [8.112, 11.094, 4.968], [9.781, 7.447, 3.517], [3.369, 7.029, 7.325], [3.146, 9.912, 2.774], [6.76, 4.53, 1.543], [2.492, 7.556, 1.275], [10.063, 7.199, 6.072], [0.495, 11.077, 3.449], [3.902, 10.449, 10.893], [1.203, 9.388, 10.387], [1.326, 3.356, 8.993], [1.281, 6.375, 5.476], [6.802, 1.858, 1.354], [5.834, 3.304, 10.579], [1.734, 0.602, 1.34], [4.415, 0.391, 1.839], [9.851, 4.444, 1.689], [5.642, 5.238, 3.78], [7.913, 8.282, 7.449], [5.989, 6.455, 8.315], [4.108, 5.676, 1.284], [8.707, 9.922, 2.452], [8.646, 1.103, 7.25], [3.645, 7.761, 10.333], [1.808, 5.395, 10.857], [7.638, 5.828, 5.775], [3.279, 9.832, 8.341], [8.204, 7.434, 9.933], [3.107, 9.202, 5.435], [9.495, 1.293, 2.532], [0.767, 7.974, 3.592], [0.094, 3.071, 0.51], [10.097, 9.932, 6.397], [11.162, 6.881, 0.774], [6.099, 9.369, 9.218], [6.22, 0.576, 9.917], [10.468, 1.255, 5.228], [8.772, 2.499, 11.233], [1.612, 11.386, 6.549], [5.669, 2.045, 4.028], [7.466, 8.284, 4.658], [8.326, 7.095, 1.361], [5.912, 6.908, 11.097], [4.961, 4.776, 6.345], [4.311, 3.132, 1.964], [2.782, 1.151, 4.103], [1.413, 5.036, 2.211], [8.158, 4.816, 10.957], [10.638, 10.785, 0.447]]}}, "run_times": ["melt and quench on the learned potential PET-MAD-S 1.6 (with VASP's single points, to correct its pressure), 6 runs (97 to 102 atoms): 6,262 to 8,835 s each on 4 vCPUs (AMD EPYC).", "r²SCAN+rVV10 relaxation in VASP, 6 runs (97 to 102 atoms): 637 to 4,543 s each on 16 vCPUs (AMD EPYC, Intel Xeon).", "r²SCAN response to a field in VASP, 4 runs (97 to 102 atoms): 912 to 4,857 s each on 16 vCPUs (AMD EPYC, Intel Xeon).", "r²SCAN+rVV10 force constants in VASP, 3 runs (97 to 102 atoms): 1,006 to 1,174 s each on 16 vCPUs (AMD EPYC, Intel Xeon).", "r²SCAN+rVV10 elastic constants in VASP, 6 runs (97 to 102 atoms): 1,682 to 2,806 s each on 16 vCPUs (AMD EPYC, Intel Xeon).", "HSE06 levels in VASP, 4 runs (97 to 102 atoms): 322 to 504 s each on 16 vCPUs (AMD EPYC, Intel Xeon).", "r²SCAN optical spectrum in VASP, 4 runs (97 to 102 atoms): 703 to 1,070 s each on 16 vCPUs (AMD EPYC, Intel Xeon).", "r²SCAN response to a field in VASP (again, by damped steps, as the Born charges had missed their sum rule), 2 runs (97 to 102 atoms): 3,162 to 3,836 s each on 16 vCPUs (AMD EPYC).", "r²SCAN response to a field in VASP (again, by damped steps, as the Born charges had missed their sum rule), with no result: 4,738 s on 16 vCPUs (Intel Xeon)."]}